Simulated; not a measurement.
{"formula": "MgSb3", "space_group": "Cmcm", "property": "orbital make-up of the electronic states", "method": {"name": "r²SCAN+rVV10, with Löwdin's projections of the states", "program": "our DFT code", "known_error": "In our tests on 61 crystals, our DFT code and VASP agreed within 0.05 eV on a centre and 1 point on a share nine times in ten, but another choice of orbitals often changes a share by 10 to 60% of itself, and typically moves a centre by 0.1 eV, or by 0.3 for an early metal's d and 0.7 for a metal's p."}, "notes": ["Our DFT code projects the states on free atoms' orbitals, made orthogonal by Löwdin's method, and our own script averages over energy, so counts and shares are approximate.", "A shell's centre is the mean energy of the middle 80% of its filled states, over all its element's atoms, and its marks are the means around their 10% and 90% points. Its count includes its share of the bonds, so a formally empty shell has one too.", "Energies are from the Fermi level, and states are counted down to −17 eV. A shell may have gaps between its marks, so its centre is a mean and needn't be a level. Weight in a distant band can pull a mark far out, and the centre too.", "Densities of states are of both spins, and are converged to about 5%, except beside narrow peaks and in dips. Those at the Fermi level are averaged over about 0.1 eV, so beside a steep edge they take in its tail.", "The rest of the states lies in shells that aren't named, such as most elements' outer s, or in no orbital, as between the atoms. Most metals' empty p shells aren't projected on, so their neighbours' counts and shares take in part of that weight.", "These states are calculated without spin–orbit coupling, which would split Sb 5p."], "structure": {"cell": {"a": 8.823, "b": 8.726, "c": 5.832}, "sites": [["Mg", "4c", 0, 0.2316, 0.25], ["Sb", "4c", 0, 0.7289, 0.25], ["Sb", "8g", 0.2349, 0.9538, 0.25]], "relaxed_in": "r²SCAN+rVV10", "starting_structure": "a calculated one from the Alexandria database"}, "values": {"filled_shells": {"Sb 5s": {"electrons_per_atom": 1.8, "centre_eV": -8.94, "lower_mark_eV": -11.2, "upper_mark_eV": -4.1}, "Sb 5p": {"electrons_per_atom": 3.6, "centre_eV": -2.57, "lower_mark_eV": -6.6, "upper_mark_eV": -0.5}}, "states_at_the_fermi_level_per_eV_per_atom": 0.56, "mean_states_per_eV_per_atom_in_ranges_from_the_fermi_level": {"−1.5 to 0 eV": 0.63, "−0.3 to 0 eV": 0.56, "0 to 0.3 eV": 0.38, "0 to 1.5 eV": 0.28}, "shares_at_the_fermi_level_percent": {"Sb 5p": 89, "Sb 5s": 5, "the rest": 6}, "states_at_the_fermi_level_per_eV_per_atom_of_its_element": {"Sb 5s": 0.036, "Sb 5p": 0.66}}, "ground_state": {"method": "r²SCAN+rVV10", "program": "our DFT code", "energy_above_hull_meV_per_atom": 125, "magnetic_order": "none"}, "notes_on_the_results": {"notes": ["Within 1.5 eV of the Fermi level the density of states, per eV and atom and averaged over about 0.1 eV, is highest (0.74) at −1.40 eV. Within 1.5 eV of the Fermi level it is lowest (0.18) at +0.90 eV."]}, "run_times": {"this_property": ["Our DFT code, r²SCAN+rVV10 single point with density of states (8 atoms, 6×6×6 k-mesh, 11×11×11 k-mesh for the density of states): 25 s on 16 vCPUs (Intel Xeon)."]}}